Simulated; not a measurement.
{"formula": "Ba4Zr3O10", "space_group": "I4/mmm", "property": "surface energy and band edges", "of": {"face": "(0 0 1)", "termination": "O, with Ba at 0.16 Å beneath it as cut"}, "method": {"name": "r²SCAN on a slab, with HSE06 for the band edges that are marked so", "program": "dft", "known_error": "In our tests on ten faces, ionisation energies were on average 0.4 eV off in HSE06 and 0.8 in r²SCAN, and up to 1.1 and 1.7 too low (MgO), and seven faces' affinities 0.3 and 0.4 eV off on average, and up to 0.9 and 1.2; the surface energy is untested."}, "notes": ["The cut breaks 11.3 Ba–O (2.64 Å) bonds per nm², for the two new faces together.", "The slab is bare and stoichiometric. A learned potential (PET-OMat) chose its cut and starting positions, from which r²SCAN relaxed it, with its middle held. A reconstruction may have been missed.", "The remaining notes are on the crystal's structure and ground state.", "The gap in r²SCAN is typically 20 to 30% too narrow, by our tests."], "values": {"surface_energy_J_per_m2": 0.58, "ionisation_energy_eV": 4.08, "electron_affinity_eV": 0.35, "ionisation_energy_hse06_eV": 4.72, "electron_affinity_hse06_eV": 0.04, "tensile_surface_stress_averaged_over_directions_N_per_m": 1.3, "outer_atoms_move_out_from_slab_middle_A": {"O": -0.03}}, "structure": {"cell": {"a": 4.204, "c": 30.258}, "sites": [["Ba", "4e", 0, 0, 0.2963], ["Ba", "4e", 0, 0, 0.4311], ["Zr", "2a", 0, 0, 0], ["Zr", "4e", 0, 0, 0.1399], ["O", "4c", 0, 0.5, 0], ["O", "4e", 0, 0, 0.0695], ["O", "4e", 0, 0, 0.2089], ["O", "8g", 0, 0.5, 0.139]], "relaxed_in": "r²SCAN", "starting_structure": "a calculated one from the Alexandria database", "slab": {"atoms": 34, "thickness_A": 30.3, "surface_cell": {"a": 4.2, "b": 4.2, "gamma": 90.0}}}, "ground_state": {"method": "r²SCAN", "program": "dft", "energy_above_hull_meV_per_atom": 0, "magnetic_order": "none"}, "run_times": {"this_property": ["The learned potential PET-OMat, first guess at the structure, which DFT may not use (17 atoms): 12 s on 4 vCPUs (AMD EPYC).", "The learned potential PET-OMat, screening and relaxations of candidate slabs, 4 runs: from 40 s (at most 128 atoms, 1 face) to 4.7 min (at most 128 atoms, 13 faces) on 16 vCPUs, summing to 10 min.", "r²SCAN relaxation in a fixed cell (17 atoms, 16 k-points, cell with vacuum, 5 steps): 14 s on 4 vCPUs (Intel Xeon 6975P-C).", "r²SCAN relaxation in a fixed cell, 5 runs (cell with vacuum): from 12 s (34 atoms, 16 k-points, 2 steps) to 3.6 min (153 atoms, 4 k-points, 10 steps) on 16 vCPUs (AMD EPYC), summing to 7.5 min.", "r²SCAN single point, 6 runs: from 6 s (17 atoms, 9 k-points, cell with vacuum) to 31 s (17 atoms, 60 k-points) on 4 vCPUs, summing to 2.2 min.", "r²SCAN single point, 6 runs (cell with vacuum): from 21 s (85 atoms, 3 k-points) to 72 s (153 atoms, 5 k-points) on 16 vCPUs (AMD EPYC), summing to 4.2 min.", "r²SCAN single point with band energies, 3 runs (cell with vacuum): from 23 s (34 atoms, 25 k-points, bands at 23 k-points) to 3.3 min (153 atoms, 5 k-points, bands at 15 k-points) on 16 vCPUs (AMD EPYC), summing to 6.2 min.", "r²SCAN single point with band energies (17 atoms, 25 k-points, bands at 1 k-point): 7 s on 4 vCPUs (AMD EPYC).", "HSE06 single point with band energies (17 atoms, 25 k-points, bands at 3 k-points): 16 s on 16 vCPUs (AMD EPYC).", "HSE06 single point, 2 runs (cell with vacuum): 24 s (17 atoms, 9 k-points) and 41 min (85 atoms, 3 k-points) on 16 vCPUs (AMD EPYC).", "HSE06 single point (102 atoms, 3 k-points, cell with vacuum): 69 min on 32 vCPUs (Intel Xeon).", "Together these used 56 vCPU-hours.", "These runs were for 3 cuts of its faces together."]}}